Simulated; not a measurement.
{"formula": "NiPdRhS4", "space_group": "Imma", "property": "Bader charges", "method": {"name": "r²SCAN, with Bader's analysis of the density", "program": "our DFT code", "known_error": "In our tests on over 100 crystals, our DFT code's and VASP's mean charges of an element differed by 0.01 e in the median, and by about 0.3 e at most, in perchlorates, where our DFT code's match a calculation with all the electrons."}, "notes": ["A Bader charge is not an oxidation state: in a salt it's usually smaller, and in an alloy it also counts how the atoms share the space.", "Our own script averages the atoms' charges, and gives any maximum of the density on a bond between two like atoms of a non-metal or metalloid to those atoms.", "Electrons between the atoms, as in an electride, count as an atom's unless the density has a maximum there."], "values": {"mean_charges_e": {"Ni": 0.72, "Pd": 0.33, "Rh": 0.59, "S": -0.41}, "mean_basin_volumes_Å3": {"Ni": 9.5, "Pd": 19.5, "Rh": 13.7, "S": 18.5}}, "structure": {"cell": {"a": 6.865, "b": 6.941, "c": 9.794}, "sites": [["Ni", "4c", 0.25, 0.25, 0.25], ["Pd", "4e", 0, 0.25, 0.6256], ["Rh", "4a", 0, 0, 0], ["S", "8h", 0, 0.0288, 0.2404], ["S", "8i", 0.229, 0.25, 0.0175]], "relaxed_in": "r²SCAN", "starting_structure": "a calculated one from the Alexandria database"}, "ground_state": {"method": "r²SCAN", "program": "our DFT code", "energy_above_hull_meV_per_atom": 39, "magnetic_order": "none"}, "run_times": {"this_property": ["Our DFT code, r²SCAN single point with Bader charges (14 atoms, 7×7×7 k-mesh): 15 s on 16 vCPUs (AMD EPYC)."]}}